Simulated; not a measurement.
{"fragment": "SiH2I2", "formula": "SiH2I2", "covered_by": "Cl*, 10 in the cell, or 8.5 a nm²", "face": "CoSi(100)", "about": "Part of a network of reactions for the thermal atomic layer deposition of CoSi on itself. The slab was cut from the crystal at rev-vdW-DF2's lattice (a = 4.419 Å), and is 7.5 Å thick, with its lowest 50% of atoms held and Co and Si outermost. In rev-vdW-DF2 it had the lowest surface energy, by only 1 to 3%, of 29 endings of 6 low-index faces that aren't polar, each in its smallest cell, at chemical potentials midway between those of the film's equilibria with its two neighbouring solids. In rev-vdW-DF2's tests of this slab with Cl, CO and an adatom, a finer k-mesh than the energies' moved an energy of adsorption by up to 0.008 eV (0.5%), a wider cell (where the site was the same) by 0.005 eV (0.3%), and more held layers by 0.01 eV (0.7%), where the percentages are of those energies' mean size. The clean slab has no moment in rev-vdW-DF2, but r²SCAN+rVV10 has a magnetic state that is 20 meV an atom lower, which isn't used.", "method": "Plane-wave PAW DFT in our DFT code. rev-vdW-DF2 made the structures and vibrations, from starts that learned potentials proposed, and r²SCAN+rVV10, optB88-vdW and RPBE are single points on those structures. optB88-vdW is close kin to rev-vdW-DF2, so their agreement shows little. RPBE has no dispersion, so it binds large fragments too weakly, to the slab and to each other. A star marks what is adsorbed. Energies are electronic, with no zero-point energy unless they say so. PET-MAD ran with D3 dispersion. The slab is Co48Si48, with its lowest 48 atoms held, in a cell of 1.17 nm² by 27.5 Å, with a dipole correction. Its k-mesh is 2×2 shifted for structures and 3×3 for energies, which are extrapolated from a Gaussian smearing of 0.2 eV. Each energy had a search for lower electronic states. rev-vdW-DF2's also tested for a magnet, and the other methods have spin only where it found one. In a bond or a structure the slab's atoms are marked (s) and the layer's (l), and z is from the slab's highest atom under the layer alone. Atoms count as bonded within 1.22 times the sum of their covalent radii plus 0.1 Å, and hollows of different stacking aren't told apart. Wavenumbers are with the slab held still, so by the reduced mass the stretch of a bond to one of its atoms is too low, by up to about half where that atom is much the lighter. The layer is held still too, so the stretch of a heavy atom's bond to one of its light atoms can be several times too low. The layer's copies are spectators, and whatever the equation names is added to them. Every structure has that same count, which stay whole on the slab but are arranged anew, and its energy is taken against the layer alone, as its own search arranged it, which needn't be the lowest way. What is added can squeeze the spectators into the rest of a small cell, which can cost more than on a wide face at this coverage. Only a metal atom that is added, bare or in a complex, may bond to spectators, and not if one of its ligands is their like. Any other bond to one counts as another species, and so as another step. Whether such a layer would form, or last at a process's temperature, isn't tested here.", "the_layer_alone_in_rev-vdW-DF2": {"copies_by_their_bonds": {"Cl to 1 Co and 1 Si": 8, "Cl to 1 Si": 2}, "it_rebuilds_the_face": "It moves atoms of the slab by up to about 1.1 Å."}, "known_errors": ["Against 9 binding energies of H, O and small molecules on Ru, Rh and Ir, derived from measurements, the mean absolute error was 0.33 eV (29% of the mean size) in rev-vdW-DF2, 0.49 (43%) in r²SCAN+rVV10, 0.33 (29%) in optB88-vdW and 0.29 (25%) in RPBE. In rev-vdW-DF2, all of them were too strong. RPBE's error is mostly that of NH₃ and two alkanes, which it binds too weakly or not at all. In rev-vdW-DF2, 7 differences between them of over 0.2 eV (0.61 on average) were 25% off, and 100% had the right sign. So rev-vdW-DF2 missed our pass mark (0.2 eV and 25%, with differences under 50% off and 85% right in sign). Trends between faces are barely tested. No measured case had a halogen, a precursor or a large ligand, or was on Mo or a compound.", "That check is of clean faces. Among spectators only two values were checked, water's binding among O on Ru and CO's barrier to burning among O on Rh (with 0.44 of a layer, against the measured 0.5), and the mean absolute error was 0.18 eV (20% of the mean size) in rev-vdW-DF2, 0.33 (37%) in r²SCAN+rVV10, 0.18 (21%) in optB88-vdW and 0.27 (30%) in RPBE. These are too few for a pass.", "A lower arrangement may exist. A fragment that is no step's reactant has seldom had such a start.", "Of 161 random states and tops on covered faces, a search twice as long from another seed found one lower by over 0.1 eV for 29 (18%), by 1.12 eV at most, and only a higher one for 25. It found one for 1 of the 2 that had none.", "In 14 random cases with no spin in the narrower cells, VASP's r²SCAN+rVV10 gave the saddles' heights over their two ends within 0.008 eV of this program's on average (1.0% of their mean size), and 0.04 eV at worst."], "search": "The learned potential PET-MAD relaxed 112 starts, and then 96 changes to the lowest. The starts brought the free molecule down onto the layer or into a hole in it, or took its poses from the clean face, so a lower form may lie behind a barrier. Some were set aside, as it broke up (8 starts); one of the slab's atoms left its site (4 starts); a spectator rose out of contact with the slab (2 starts); it bonded to a spectator (1 start); two spectators came within bonding distance (1 start). Another learned potential relaxed the lowest again. DFT relaxed 5 of the proposed structures.", "reaction": "SiH2I2(g) → SiH2I2*", "its_energy_eV": {"covered": {"rev-vdW-DF2": -0.41, "r²SCAN+rVV10": -0.43, "optB88-vdW": -0.56, "RPBE": 0.21, "range": "0.77 eV, 191% of their mean size (0.15 eV without RPBE)", "signs": "differ, but only by RPBE's"}, "clean": {"rev-vdW-DF2": -2.5, "r²SCAN+rVV10": -2.73, "optB88-vdW": -2.39, "RPBE": -1.22}}, "rise_from_the_clean_face_eV": {"rev-vdW-DF2": 2.09, "r²SCAN+rVV10": 2.31, "optB88-vdW": 1.83, "RPBE": 1.43, "range": "0.88 eV, 46% of their mean size (0.48 eV without RPBE)", "signs": "agree"}, "entrance": {"about": "A rough estimate of what it costs to get through the layer. PET-MAD pressed the molecule through the layer onto the slab and lifted it off in several ways, and DFT relaxed only the highest point of the lowest one or two, with the height of its centre held and springs that keep its bonds from stretching far, which can raise it. A point whose layer then moved by over 0.8 Å is passed over, so the easiest way in may be lower. It lay 1.6 Å from the slab. That is no saddle, it includes any rearranging of the layer, and the factor has no entropy.", "above_the_free_molecule_eV": {"rev-vdW-DF2": 0.95, "r²SCAN+rVV10": 0.94, "optB88-vdW": 1.03, "RPBE": 2.68, "range": "1.74 eV, 124% of their mean size (0.09 eV without RPBE)", "signs": "agree"}, "°C": [200, 300, 400], "log10_Boltzmann_factor": {"rev-vdW-DF2": [-10.1, -8.3, -7.1], "r²SCAN+rVV10": [-10.1, -8.3, -7.1], "optB88-vdW": [-11.0, -9.1, -7.7], "RPBE": [-28.6, -23.6, -20.1], "range": [18.5, 15.3, 13.0], "range_without_RPBE": [0.9, 0.8, 0.6]}}, "in_rev-vdW-DF2": {"bonded": "it lies clear of the slab", "bonded_on_the_clean_face": "I to 1 Co; Si to 1 Co and 1 Si; H to 1 Co; I to 1 Co and 1 Si", "bonds_to_the_slab_Å": "none, and the nearest contact is 4.90 Å", "own_bonds_Å": {"I1–Si2": 2.46, "Si2–H3": 1.49, "Si2–H4": 1.49, "Si2–I5": 2.46}, "bader_charge_e": 0.04, "bader_charges_e": {"I1": -0.5, "Si2": 2.28, "H3": -0.62, "H4": -0.62, "I5": -0.49}, "work_function_eV": {"the_layer_alone": 5.66, "with_it": 5.58}, "wavenumbers_cm-1": "10 16 18 25 27 63 81 310 372 480 641 759 896 2173 2198", "to_the_nearest_spectators_Å": ["H4–Cl(l) 3.34", "I1–Cl(l) 3.84", "I5–Cl(l) 4.08"], "structure_Å": "I1 0.00 0.00 4.53; Si2 -1.46 1.97 4.74; H3 -1.88 2.08 6.16; H4 -2.61 1.78 3.82; I5 -0.30 4.05 4.11; Cl(l) -3.57 -0.31 1.41; Cl(l) -0.56 1.64 1.10; Cl(l) 2.72 3.46 1.43"}, "notes": ["SiH2I2* is bound differently on the clean face (I to 1 Co; Si to 1 Co and 1 Si; H to 1 Co; I to 1 Co and 1 Si), so the two faces' values are of unlike states."], "doubts": ["Some of these results are doubtful; see the notes after them."], "notes_on_the_results": {"doubts": ["SiH2I2*, with the layer, moves an atom of the slab by about 1.14 Å, so it doesn't simply lie on the face as that was cut.", "On PET-MAD 12 of 112 starts of SiH2I2* broke up, so it may split where it reaches the slab, as most of those starts put it in a ready hole in the layer. Its state is only the lowest that stayed whole.", "In rev-vdW-DF2 1 of 4 starts of SiH2I2* on the clean face didn't stay as they were. The lowest of those became SiHI2* + H*, 0.06 eV below the given state, which may be short-lived.", "On PET-MAD 35 of 112 starts of SiH2I2* on the clean face broke up, so it may split as it lands. Its state is only the lowest that stayed whole."]}, "run_times": ["a search for a fragment's layers with the learned potential PET-MAD (114 atoms): 3,923 s on 16 vCPUs (AMD EPYC).", "anneals by molecular dynamics, and relaxations with a learned potential, and not DFT (106 atoms): 85 s on one shared H100.", "relaxations with a learned potential, and not DFT, 2 runs (106 to 111 atoms): 1 to 2 s each on one shared H100.", "rev-vdW-DF2 relaxation of a slab in our DFT code, 9 runs (106 to 111 atoms): 88 to 258 s each on 16 vCPUs (AMD EPYC, Intel Xeon).", "rev-vdW-DF2 single point on a slab in our DFT code, with a search for lower electronic states, 7 runs (106 to 111 atoms): 36 to 1,283 s each on 16 vCPUs (AMD EPYC, Intel Xeon).", "a search for a fragment's poses with the learned potential PET-MAD (101 atoms): 1,307 s on 16 vCPUs (AMD EPYC).", "a search for a fragment's poses among spectators with the learned potential PET-MAD (111 atoms): 2,125 s on 16 vCPUs (Intel Xeon).", "r²SCAN+rVV10 single point on a slab in our DFT code, with a search for lower electronic states, 4 runs (106 to 111 atoms): 185 to 426 s each on 16 vCPUs (AMD EPYC, Intel Xeon).", "optB88-vdW single point on a slab in our DFT code, with a search for lower electronic states, 3 runs (106 to 111 atoms): 56 to 114 s each on 16 vCPUs (AMD EPYC).", "RPBE single point on a slab in our DFT code, with a search for lower electronic states, 3 runs (106 to 111 atoms): 47 to 65 s each on 16 vCPUs (AMD EPYC).", "rev-vdW-DF2 force constants of an adsorbate by finite differences in our DFT code (111 atoms): 1,461 s on 16 vCPUs (Intel Xeon).", "rev-vdW-DF2 relaxation with a molecule's height held in our DFT code, with the learned potential PET-MAD choosing the steps, 2 runs (111 atoms): 75 to 172 s each on 16 vCPUs (AMD EPYC, Intel Xeon).", "optB88-vdW single point on a slab in our DFT code, with a search for lower electronic states (111 atoms): 979 s on 32 vCPUs (AMD EPYC).", "RPBE single point on a slab in our DFT code, with a search for lower electronic states (111 atoms): 806 s on 32 vCPUs (AMD EPYC)."]}